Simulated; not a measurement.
{"property": "how strain changes a point defect's energies", "host": "θ-phase CuAl2", "formula": "CuAl2", "defect": "Re on a site of Al", "symbol": "Re_Al", "method": "Plane-wave PAW DFT, in a supercell of 96 sites with 6×6×6 k-points, Methfessel–Paxton smearing of 0.2 eV and the defect's own symmetry, at 0 K and without vibrations, dispersion or spin–orbit coupling. It started on that site and was rattled and relaxed, and no other site was searched. PBEsol relaxed the atoms to 0.005 eV/Å without strain, and to 0.01 at each strain of the series. r²SCAN and RPBE each moved the atoms again, without strain. Each method has its own lattice and elastic constants, and its cutoff's middle is 390 eV in PBEsol, 450 eV in r²SCAN and 390 eV in RPBE. Each relaxed cell was searched for lower electronic states of that symmetry. A strained one starts from the unstrained structure and magnetic order, so another form may come lower under strain. Dipoles come from the stress less the perfect supercell's, averaged over the defect's own symmetry.", "known_error": "On about 4×4×4 k-points the main method (PBEsol, or RPBE in Fe, Co and Ni) missed 63 measured volumes of solutes and vacancies in elemental metals by just over 25% of their mean size on average, with every clear sign right, which narrowly fails a mark that was set beforehand. It was worst in iron and for both vacancies that were checked, whose contractions came out about twice the measured ones. No compound was checked. The series' departures from straight lines depend on the k-mesh, and are unsure.", "definitions": "Strain and stress are positive in tension. The conventional cell's a lies along x and its b in the plane of x and y, and tensors are listed as xx, yy, zz, yz, xz and xy. The elastic dipole is minus the formation energy's slope in the strain, with the atoms' chemical potentials fixed. The relaxation volume is that energy's slope in the pressure, where 1 Å³ is 6.24 meV/GPa. It's the crystal's change of volume at a fixed number of sites. An atom's listed neighbours are only its nearest, and may leave out bonds that are over about a tenth longer. Under biaxial strain the crystal is a film on the named plane with a free face, and under uniaxial stress a bar along the named direction with free sides, both by linear elasticity.", "notes": ["In this host the slopes under biaxial strain or uniaxial stress may depend on the k-mesh. In three of eight repeats on a finer k-mesh in non-cubic metals, a single defect's slope under biaxial strain or uniaxial stress moved by 12 to 17%, while its volume held."], "host_crystal": {"space_group": "I4/mcm", "a_b_c_Å": {"PBEsol": [5.999, 5.999, 4.818], "r²SCAN": [6.001, 6.001, 4.8], "RPBE": [6.107, 6.107, 4.913]}, "volume_per_atom_Å3": {"PBEsol": 14.45, "r²SCAN": 14.4, "RPBE": 15.27}, "bulk_modulus_GPa": {"PBEsol": 109, "r²SCAN": 114, "RPBE": 94}, "elastic_constants_in_PBEsol_GPa": {"C11": 186, "C12": 78, "C13": 65, "C33": 194, "C44": 33, "C66": 54}}, "structure_in_PBEsol": {"point_group_within_0.04_Å": "mm2", "in_words": "One Re has 1 Al at 2.50 Å and 4 Cu at 2.71 Å, and lies 0.32 Å from a site of Al, which in the perfect crystal has 5 neighbours at a mean 2.59 Å.", "nearest_atoms_Å": ["Re 0.00 0.00 0.00", "Al -1.77 -1.77 0.00", "Cu -0.76 2.32 1.20", "Cu -0.76 2.32 -1.20", "Cu 2.32 -0.76 -1.20", "Cu 2.32 -0.76 1.20"]}, "Bader_charges_and_volumes_in_PBEsol": "Re -1.61 e and 24.8 Å³; the perfect host's Al +0.90 e and 11.9 Å³; the perfect host's Cu -1.81 e and 19.5 Å³", "elastic_dipole_eV": {"PBEsol": [-1.9, -1.9, -7.3, 0.0, 0.0, 1.2], "r²SCAN": [-1.5, -1.5, -7.0, 0.0, 0.0, 1.4], "RPBE": [-1.6, -1.6, -6.9, 0.0, 0.0, 1.2]}, "relaxation_volume_Å3": {"PBEsol": -5.5, "r²SCAN": -4.8, "RPBE": -5.9}, "slopes_of_the_formation_energy": {"meV_per_%_of_biaxial_strain": {"(0 0 1)": {"PBEsol": -12, "r²SCAN": -18, "RPBE": -12}}, "meV_per_%_of_strain_under_uniaxial_stress": {"[1 0 0]": {"PBEsol": -4, "r²SCAN": -6, "RPBE": -4}}}, "agreement_of_the_methods": "Each of the defect's volumes and slopes has 3 methods. Of the 2 that aren't close to zero, they agree on every sign, and their range is a median 28% of the largest size.", "series_in_PBEsol": {"hydrostatic_pressure": {"volume_change_%": [-1.5, 0.0, 1.5], "pressure_GPa": [1.69, 0.0, -1.58], "defect": {"change_in_formation_energy_meV": [-56, 0, 56], "mean_distance_from_Re_to_its_1_nearest_Al_Å": [2.491, 2.498, 2.505]}}, "biaxial_strain_on_(0 0 1)": {"strain_%": [-2.0, -1.0, 0.0, 1.0, 2.0], "stress_GPa": [-4.53, -2.26, 0.0, 2.13, 4.16], "volume_change_per_unit_strain": 1.33, "defect": {"change_in_formation_energy_meV": [9, 7, 0, -21, -67], "mean_distance_from_Re_to_its_1_nearest_Al_Å": [2.496, 2.496, 2.498, 2.502, 2.506]}}, "uniaxial_stress_along_[1 0 0]": {"strain_%": [-1.0, 0.0, 1.0], "stress_GPa": [-1.43, 0.0, 1.45], "volume_change_per_unit_strain": 0.44, "defect": {"change_in_formation_energy_meV": [-2, 0, -11], "mean_distance_from_Re_to_its_1_nearest_Al_Å": [2.498, 2.498, 2.499]}}}, "run_times": ["PBEsol relaxation, in the DFT code (96 atoms): 63 s on 32 vCPUs (Intel Xeon).", "PBEsol relaxation and search for lower states of the perfect supercell, in the DFT code (96 atoms): 37 s on 32 vCPUs (AMD EPYC).", "PBEsol relaxation and search for lower states, in the DFT code (96 atoms): 1,220 s on 32 vCPUs (Intel Xeon).", "PBEsol relaxations and searches for lower states under strain of the perfect supercell, in the DFT code, 3 runs (96 atoms): 70 to 139 s each on 32 vCPUs (AMD EPYC).", "PBEsol relaxations and searches for lower states under strain, in the DFT code, 3 runs (96 atoms): 641 to 1,577 s each on 32 vCPUs (AMD EPYC, AMD EPYC 9755).", "r²SCAN relaxation and search for lower states of the perfect supercell, in the DFT code (96 atoms): 51 s on 32 vCPUs (AMD EPYC).", "r²SCAN relaxation and search for lower states, in the DFT code (96 atoms): 862 s on 32 vCPUs (AMD EPYC 9755).", "RPBE relaxation and search for lower states of the perfect supercell, in the DFT code (96 atoms): 33 s on 32 vCPUs (AMD EPYC).", "RPBE relaxation and search for lower states, in the DFT code (96 atoms): 590 s on 32 vCPUs (AMD EPYC 9755)."]}